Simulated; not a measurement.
{"what": "Decomposition of CHCNH2 in the gas", "formula": "C2H3N", "about": "The first step by which one uncharged molecule falls into two, in the gas, which competes with atomic layer deposition. Routes of several steps, chains of radicals, reactions between molecules and those on surfaces weren't searched, and any of them can be far faster. The molecule is a precursor, a co-reactant or a possible by-product of a cycle that deposits a conductor, and may never have been made. Formulas show which atoms are joined, and no multiple bonds.", "method": {"program": "The DFT code, in Gaussian basis sets, with all electrons and scalar relativity (X2C), but for the values that are marked as in plane waves.", "search": "The learned potential OrbMol-v2 searched each species' shapes, conformers and spins. It also ranked the breaking of every bond outside a ring, and the usual eliminations, in which an atom or group moves through a ring of up to six to another that then leaves. It sought the saddles of up to six with low products. DFT followed the loss of each ligand from a metal, and what the potential found likeliest of the rest. Retro-ene steps, those that break two bonds of a ring, and most within one alkyl group weren't searched.", "structures": "The lowest few forms of each low spin, and the saddles, were relaxed in PBE0-D3(BJ), which also gave the harmonic vibrations. That used x2c-TZVPPall on C and H, and the energies' basis on other atoms.", "energies": "Single points on those structures, each with a search for lower electronic states, in x2c-TZVPPall (quadruple zeta from K on) with added diffuse functions, and with no counterpoise correction. Open shells are unrestricted, and so is a singlet where that lowers it. Each species has the spin that is lowest in ωB97M-V, which is the main method, and a saddle has the molecule's. ωB97M(2) is a double hybrid, which can fail badly for a partly filled d shell.", "CCSD(T)": "On restricted Hartree–Fock orbitals, in x2c-TZVPPall, plus MP2's change on going to x2c-QZVPPall with added diffuse functions. Hf to Hg instead have cc-pwCVTZ-PP and cc-pwCVQZ-PP, with core potentials. The valence is correlated, with any shells just under it. It isn't extrapolated to a complete basis.", "plane_waves": "Four functionals that are used on metals' surfaces are shown for comparison, and enter no rate. They are PAW single points on the same structures and spins, with 10 Å or more between periodic images, and cutoffs centred on 510 or 570 eV. RPBE has no dispersion, and optB88-vdW is close kin to rev-vdW-DF2, so their agreement shows little.", "thermal_terms": "An ideal gas of rigid rotors with unscaled harmonic vibrations, in one conformer. The entropy of modes under about 100 cm⁻¹ is damped by Grimme's formula. All the methods share these terms, and the spin–orbit shift.", "charges_and_bond_orders": "Intrinsic charges come from the DFT code's own form of intrinsic atomic orbitals, and bond orders are Wiberg–Mayer indices in similar orbitals.", "rates": "A channel with a saddle has transition-state theory's rate, with no tunnelling. One without is a rough ceiling, as no path was calculated: the equilibrium constant, times the rate at which its products would rejoin at every collision of hard spheres 5 Å across. That ceiling and kT/h cap every channel. A barrier to rejoining, a change of spin or the need to line up can make the real rate lower by powers of ten. Each is then slowed to 100 Pa of N2 by Lindemann and Hinshelwood's formula, with strong collisions and harmonic states. They're forward rates alone, and an error of 10 kJ/mol changes one 8-fold at 300 °C. The shared entropies' error can be tenfold too, and isn't in the spread."}, "check_against_measurements": "On 36 measured main-group bond enthalpies (nearly all to H, halogens or alkyls, and none of them to Ga or In), ωB97M-V is off by a mean of 10 kJ/mol (3.1%), and passes the marks that were set beforehand. Against 5 measured rates of silanes' and aluminium alkyls' eliminations at high pressure, the rates were off by a mean factor of 18.1 in ωB97M-V, 19.8 in PBE0-D3(BJ) and 86.0 in r²SCAN-D4. As free-energy barriers, in ωB97M-V, 8 differences between them of over 0.2 eV (0.68 on average) were 29% off, and 100% had the right sign. So ωB97M-V missed our pass mark (tenfold, with differences under 50% off and 85% right in sign). No transition metal's rate was checked, nor the slowing at low pressure.", "searched": {"starts_of_the_molecule": 32, "channels_ranked_by_the_learned_potential": 5, "saddles_sought": 0, "saddles_that_it_found": 0}, "doubts": ["A molecule with a ring or a multiple bond often falls apart fastest by a shift of hydrogen, a retro-ene step or its ring's opening, which the total lacks."], "channels": [{"reaction": "CHCNH2 → CHCNH + H", "how": "a covalent bond breaks", "products_less_the_molecule": {"enthalpy_at_298_K_kJ_per_mol": {"ωB97M-V": 358.5, "PBE0-D3(BJ)": 341.0, "r²SCAN-D4": 326.2, "ωB97M(2)": 364.9, "CCSD(T)": 361.8}, "agreement": "They agree on its sign, and span 39 kJ/mol, or 11% of ωB97M-V's.", "the_same_in_plane_waves": {"rev-vdW-DF2": 342.1, "r²SCAN+rVV10": 326.5, "optB88-vdW": 336.2, "RPBE": 318.1}, "PBE0-D3(BJ)_entropy_at_298_K_and_1_bar_J_per_mol_K": 116}, "ceiling_on_the_forward_rate_at_300_°C": {"log10_per_s_in_100_Pa_of_N2": {"ωB97M-V": -17.4, "PBE0-D3(BJ)": -15.9, "r²SCAN-D4": -14.8, "ωB97M(2)": -17.9, "CCSD(T)": -17.6}, "in_ωB97M-V": {"at_high_pressure": {"log10_per_s": -15.9, "Arrhenius_energy_kJ_per_mol": 360, "log10_of_the_prefactor_per_s": 16.9}, "log10_of_the_share_of_10_Pa_of_this_reactant_that_this_step_alone_would_split_at_equilibrium": -11.2}}}], "these_channels_together": {"conditions": "10 Pa of the vapour in 100 Pa of N2. In ωB97M-V at 300 °C the fastest is CHCNH2 → CHCNH + H, which has only a ceiling. It's for single molecules, with no oligomer counted.", "fastest_of_them_at_300_°C": "the same in every method", "log10_of_the_ceiling_on_the_forward_rate_per_s": {"100 °C": {"ωB97M-V": -34.3, "PBE0-D3(BJ)": -32.0, "r²SCAN-D4": -30.1, "ωB97M(2)": -35.1, "CCSD(T)": -34.7}, "200 °C": {"ωB97M-V": -24.0, "PBE0-D3(BJ)": -22.2, "r²SCAN-D4": -20.8, "ωB97M(2)": -24.6, "CCSD(T)": -24.3}, "300 °C": {"ωB97M-V": -17.4, "PBE0-D3(BJ)": -15.9, "r²SCAN-D4": -14.8, "ωB97M(2)": -17.9, "CCSD(T)": -17.6}, "400 °C": {"ωB97M-V": -12.8, "PBE0-D3(BJ)": -11.6, "r²SCAN-D4": -10.6, "ωB97M(2)": -13.2, "CCSD(T)": -13.0}}, "spread_across_methods_in_powers_of_ten": {"100 °C": 5.1, "200 °C": 3.9, "300 °C": 3.1, "400 °C": 2.6}, "°C_at_which_the_ceiling_on_the_forward_rate_reaches_0.01_per_s": {"ωB97M-V": "over 800", "PBE0-D3(BJ)": "over 800", "r²SCAN-D4": "over 800", "ωB97M(2)": "over 800", "CCSD(T)": "over 800"}, "°C_at_which_CHCNH2 → CHCNH + H_alone_would_split_1%_of_10_Pa_of_its_reactant_at_equilibrium": {"ωB97M-V": "over 800", "PBE0-D3(BJ)": "over 800", "r²SCAN-D4": "over 800", "ωB97M(2)": "over 800", "CCSD(T)": "over 800"}}, "species": [{"species": "CHCNH2", "spin_in_ωB97M-V": "singlet", "in_PBE0-D3(BJ)": {"bond_lengths_Å": {"C–H": [1.06], "C–C": [1.2], "C–N": [1.34], "N–H": [1.01]}, "dipole_moment_D": 1.8, "highest_filled_level_eV": -6.57, "orbital_gap_eV": 6.23, "zero_point_energy_kJ_per_mol": 117.0, "entropy_at_298_K_J_per_mol_K": 253, "atoms_Å": "C 0.000 0.000 0.000; H 1.021 0.085 0.277; C -1.156 -0.097 -0.313; N -2.458 -0.243 -0.612; H -3.009 0.598 -0.538; H -2.645 -0.744 -1.467"}}, {"species": "CHCNH", "spin_in_ωB97M-V": "doublet", "in_PBE0-D3(BJ)": {"bond_lengths_Å": {"C–H": [1.06], "C–C": [1.24], "C–N": [1.26], "N–H": [1.02]}, "atoms_Å": "C 0.000 0.000 0.000; H 1.004 -0.227 0.263; C -1.169 0.288 -0.291; N -2.362 0.474 -0.657; H -2.772 1.324 -0.275"}}, {"species": "H", "spin_in_ωB97M-V": "doublet"}], "relaxed_again_in_plane_waves": {"method": "From the same search, relaxed in rev-vdW-DF2 with the spin held, and with vibrations by finite differences. Its entropy is harmonic, at 1 bar, with softer modes raised to 50 cm⁻¹.", "species": [{"species": "CHCNH2", "in_rev-vdW-DF2": {"spin": "singlet", "entropy_at_298_K_J_per_mol_K": 256, "wavenumbers_cm⁻¹_(imaginary_as_negative)": "341 348 461 571 648 1068 1158 1587 2177 3399 3426 3506"}}]}, "run_times": ["search over shapes, conformers and spins, with the learned potential OrbMol-v2, 2 runs (5 to 6 atoms): 11 to 23 s each on 4 vCPUs (AMD EPYC).", "rev-vdW-DF2 relaxations and vibrations in plane waves, in the DFT code (6 atoms): 304 s on 8 vCPUs (AMD EPYC).", "single points in four functionals in plane waves, in the DFT code, 4 runs (1 to 6 atoms): 71 to 135 s each on 8 vCPUs (AMD EPYC).", "PBE0-D3(BJ) relaxations and vibrations, in the DFT code, 3 runs (1 to 6 atoms): 3 to 85 s each on 4 vCPUs (AMD EPYC).", "single points in four functionals, with PBE0's charges and bond orders, in the DFT code, 3 runs (1 to 6 atoms): 4 to 43 s each on 4 vCPUs (AMD EPYC).", "survey of the ways to fall apart, with the learned potential OrbMol-v2 (6 atoms): 20 s on 4 vCPUs (AMD EPYC).", "CCSD(T) in a triple-zeta basis, and MP2 in a quadruple-zeta one, in the DFT code, 3 runs (1 to 6 atoms): 2 to 24 s each on 4 vCPUs (AMD EPYC)."]}